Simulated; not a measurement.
{"formula": "V2Rh5Si", "space_group": "Pbam", "property": "Bader charges", "method": {"name": "r²SCAN, with Bader's analysis of the density", "program": "our DFT code", "known_error": "In our tests on over 100 crystals, our DFT code's and VASP's mean charges of an element differed by 0.01 e in the median, and by about 0.3 e at most, in perchlorates, where our DFT code's match a calculation with all the electrons."}, "notes": ["Sites are numbered by element in the order of the structure's list, and are given only where an element's atoms differ by 0.05 e or more.", "A Bader charge is not an oxidation state: in a salt it's usually smaller, and in an alloy it also counts how the atoms share the space.", "Our own script averages the atoms' charges, and gives any maximum of the density on a bond between two like atoms of a non-metal or metalloid to those atoms.", "Electrons between the atoms, as in an electride, count as an atom's unless the density has a maximum there.", "The remaining notes are on the crystal's structure and ground state.", "r²SCAN can give a metal moments that are too large, or that the real one lacks, and can choose the wrong order."], "structure": {"cell": {"a": 5.307, "b": 10.334, "c": 3.89}, "sites": [["V", "4g", 0.173, 0.143, 0], ["Rh", "2b", 0, 0, 0.5], ["Rh", "4g", 0.1841, 0.3964, 0], ["Rh", "4h", 0.0759, 0.7384, 0.5], ["Si", "2d", 0, 0.5, 0.5]], "relaxed_in": "r²SCAN", "starting_structure": "a calculated one from the Alexandria database"}, "values": {"mean_charges_e": {"V": 1.27, "Rh": -0.67, "Si": 0.82}, "charges_of_unlike_sites_e": {"Rh1": -0.59, "Rh2": -0.77, "Rh3": -0.61}, "mean_basin_volumes_Å3": {"V": 9.1, "Rh": 15.7, "Si": 10.0}}, "ground_state": {"method": "r²SCAN", "program": "our DFT code", "energy_above_hull_meV_per_atom": 0, "magnetic_order": "antiferromagnetic"}, "run_times": {"this_property": ["Our DFT code, r²SCAN single point with Bader charges (32 atoms, 210 k-points, spin-polarised): 80 s on 16 vCPUs (AMD EPYC)."]}}